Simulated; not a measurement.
{"formula": "Na3YbTa4O12", "space_group": "Pm", "property": "electric field gradients and quadrupole couplings", "method": {"name": "r²SCAN", "program": "dft", "known_error": "In our tests on 74 crystals, 83 quadrupole couplings of various elements lay typically 10% from the measured ones, and within 25% four times in five, though small ones can be far off."}, "notes": ["The gradients are for atoms at rest. Vzz is the tensor's principal value of largest size. A coupling is the size of eQVzz/h, for the isotope's tabulated quadrupole moment Q (Stone, IAEA, INDC(NDS)-0833, 2021). A site's number counts its element's sites in the structure's order.", "Spin–orbit coupling is left out, which can move the gradients at and beside Yb and Ta. In our tests it moved some heavy elements' by next to nothing, and Bi's in Bi₂Se₃ by over half.", "The remaining notes are on the crystal's structure and ground state.", "r²SCAN binds trivalent Yb too weakly, by about 0.6 eV for each Yb atom beyond its usual error, and divalent YbCl₂ by 0.4, in our tests against measurement. It also puts Yb's filled 4f levels too high, which narrows the gap of a compound of divalent Yb or closes it."], "caution": "Some of these results are doubtful; see the notes after them.", "structure": {"cell": {"a": 5.465, "b": 7.802, "c": 5.551, "beta": 90.29}, "sites": [["Na", "1a", 0, 0, 0], ["Na", "1a", 0.508, 0, 0.5051], ["Na", "1b", 0.4969, 0.5, 0.4442], ["Yb", "1b", 0.0124, 0.5, 0.9253], ["Ta", "2c", 0.5051, 0.2479, 0.977], ["Ta", "2c", 1.0014, 0.2479, 0.4728], ["O", "1a", 0.0751, 0, 0.4646], ["O", "1a", 0.4352, 0, 0.9551], ["O", "1b", 0.5827, 0.5, -0.0022], ["O", "1b", 0.9306, 0.5, 0.4898], ["O", "2c", 0.2072, 0.2904, 0.1825], ["O", "2c", 0.287, 0.2948, 0.694], ["O", "2c", 0.7103, 0.2118, 0.2671], ["O", "2c", 0.7974, 0.222, 0.7696]], "relaxed_in": "r²SCAN", "starting_structure": "a guess, made by putting other elements into another crystal's structure, and relaxing or resizing it with learned potentials"}, "values": {"sites": {"Na1": {"Vzz_1e21_V_per_m2": -0.51, "asymmetry": 1.0, "isotope": "23Na", "quadrupole_coupling_size_MHz": 1.29, "highest_NQR_line_MHz": 0.743}, "Na2": {"Vzz_1e21_V_per_m2": -0.8, "asymmetry": 0.52, "Vzz_axis": "at 43° to its shortest bond (to O)", "isotope": "23Na", "quadrupole_coupling_size_MHz": 2.01, "highest_NQR_line_MHz": 1.05}, "Na3": {"Vzz_1e21_V_per_m2": -0.71, "asymmetry": 0.57, "Vzz_axis": "at 42° to its shortest bond (to O)", "isotope": "23Na", "quadrupole_coupling_size_MHz": 1.79, "highest_NQR_line_MHz": 0.939}, "Yb": {"Vzz_1e21_V_per_m2": null}, "Ta1": {"Vzz_1e21_V_per_m2": 4.59, "asymmetry": 0.59, "isotope": "181Ta", "quadrupole_coupling_size_MHz": 352, "highest_NQR_line_MHz": 72.6}, "Ta2": {"Vzz_1e21_V_per_m2": -6.16, "asymmetry": 0.4, "isotope": "181Ta", "quadrupole_coupling_size_MHz": 472, "highest_NQR_line_MHz": 99.5}, "O1": {"Vzz_1e21_V_per_m2": 1.09, "asymmetry": 0.59, "isotope": "17O", "quadrupole_coupling_size_MHz": 0.674, "highest_NQR_line_MHz": 0.191}, "O2": {"Vzz_1e21_V_per_m2": 1.19, "asymmetry": 0.93, "isotope": "17O", "quadrupole_coupling_size_MHz": 0.735, "highest_NQR_line_MHz": 0.197}, "O3": {"Vzz_1e21_V_per_m2": -1.57, "asymmetry": 0.83, "isotope": "17O", "quadrupole_coupling_size_MHz": 0.972, "highest_NQR_line_MHz": 0.264}, "O4": {"Vzz_1e21_V_per_m2": -1.9, "asymmetry": 0.4, "isotope": "17O", "quadrupole_coupling_size_MHz": 1.18, "highest_NQR_line_MHz": 0.343}, "O5": {"Vzz_1e21_V_per_m2": 1.52, "asymmetry": 0.51, "isotope": "17O", "quadrupole_coupling_size_MHz": 0.943, "highest_NQR_line_MHz": 0.27}, "O6": {"Vzz_1e21_V_per_m2": -1.84, "asymmetry": 0.34, "isotope": "17O", "quadrupole_coupling_size_MHz": 1.14, "highest_NQR_line_MHz": 0.334}, "O7": {"Vzz_1e21_V_per_m2": 1.19, "asymmetry": 0.25, "isotope": "17O", "quadrupole_coupling_size_MHz": 0.739, "highest_NQR_line_MHz": 0.219}, "O8": {"Vzz_1e21_V_per_m2": -1.64, "asymmetry": 0.62, "isotope": "17O", "quadrupole_coupling_size_MHz": 1.02, "highest_NQR_line_MHz": 0.286}}}, "ground_state": {"method": "r²SCAN", "program": "dft", "energy_above_hull_meV_per_atom": 7, "magnetic_order": "none"}, "notes_on_the_results": {"notes": ["In 10²¹ V/m², Vzz comes out as +7.38 (asymmetry 0.78) at Yb. That isn't given as a value, since the f shell may be partly filled, and this calculation can't be relied on for which of its orbitals are filled.", "At Ta1, Ta2, O1, O2, O3, O4, O5, O6, O7 and O8, a coarser mesh of k-points may change the gradient by up to a quarter, or by 0.04 × 10²¹ V/m² where it is small.", "Where the asymmetry is near 1, Vzz's sign and axis say little.", "The remaining notes are on the crystal's structure and ground state.", "Spin–orbit coupling takes the ground state's density of states at the Fermi level from 0.20 to 0.31 per eV per atom."]}, "run_times": {"this_property": ["r²SCAN single point with electric field gradients, 2 runs (20 atoms): 83 s (392 k-points) and 1.7 min (768 k-points) on 16 vCPUs (Intel Xeon)."]}}